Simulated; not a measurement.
{"formula": "TlAlGeO4", "space_group": "P31c", "property": "orbital make-up of the electronic states", "method": {"name": "r²SCAN, with Löwdin's projections of the states", "program": "our DFT code", "known_error": "In our tests on 61 crystals, our DFT code and VASP agreed within 0.05 eV on a centre and 1 point on a share nine times in ten, but another choice of orbitals often changes a share by 10 to 60% of itself, and typically moves a centre by 0.1 eV, or by 0.3 for an early metal's d and 0.7 for a metal's p."}, "notes": ["Our DFT code projects the states on free atoms' orbitals, made orthogonal by Löwdin's method, and our own script averages over energy, so counts and shares are approximate.", "A shell's centre is the mean energy of the middle 80% of its filled states, over all its element's atoms, and its marks are the means around their 10% and 90% points. Its count includes its share of the bonds, so a formally empty shell has one too.", "What a shell has below the lowest energy that is counted, as in the 2s bands of N, O and F, is left out, so its count can be short.", "Energies are from the valence-band top, and states are counted down to −12 eV, or −17 for Tl 6s and Ge 4s. A shell may have gaps between its marks, so its centre is a mean and needn't be a level. Weight in a distant band can pull a mark far out, and the centre too.", "The shares of the highest filled and the lowest empty state are means over any states that are degenerate with them. Those within 0.3 eV can differ, since a flatter band nearby can outweigh that state.", "The rest of the states lies in shells that aren't named, such as most elements' outer s, or in no orbital, as between the atoms.", "These states are calculated without spin–orbit coupling, which would split Tl 6p.", "The remaining notes are on the crystal's structure and ground state.", "The gap in r²SCAN is typically 20 to 30% too narrow, by our tests.", "With spin–orbit coupling a gap in r²SCAN is usually too narrow, so it needn't be nearer the real one than the gap without."], "structure": {"cell": {"a": 5.313, "c": 9.093}, "sites": [["Tl", "2a", 0, 0, 0], ["Al", "2b", "1/3", "2/3", 0.1847], ["Ge", "2b", "1/3", "2/3", 0.8021], ["O", "2b", "1/3", "2/3", 0.9933], ["O", "6c", 0.001, 0.3798, 0.7436]], "relaxed_in": "r²SCAN", "starting_structure": "a calculated one, made by putting other elements into a structure from the Materials Project or the Crystallography Open Database and relaxing it with the learned potential PET-OMat"}, "values": {"filled_shells": {"Tl 6s": {"electrons_per_atom": 1.9, "centre_eV": -2.35, "lower_mark_eV": -4.5, "upper_mark_eV": -0.2}, "Tl 6p": {"electrons_per_atom": 0.4, "centre_eV": -2.13, "lower_mark_eV": -3.7, "upper_mark_eV": -1.0}, "Al 3p": {"electrons_per_atom": 0.7, "centre_eV": -3.65, "lower_mark_eV": -5.8, "upper_mark_eV": -1.6}, "Ge 4s": {"electrons_per_atom": 0.5, "centre_eV": -7.45, "lower_mark_eV": -7.9, "upper_mark_eV": -6.3}, "Ge 4p": {"electrons_per_atom": 1.0, "centre_eV": -4.32, "lower_mark_eV": -5.3, "upper_mark_eV": -2.3}, "O 2p": {"electrons_per_atom": 5.1, "centre_eV": -2.34, "lower_mark_eV": -5.6, "upper_mark_eV": -0.6}}, "shares_within_0.3_eV_of_the_valence_band_top_percent": {"O 2p": 68, "Tl 6s": 29, "the rest": 2}, "shares_within_0.3_eV_of_the_conduction_band_bottom_percent": {"Tl 6p": 69, "O 2p": 9, "Al 3p": 3, "Ge 4s": 2, "Ge 4p": 2, "Tl 6s": 1, "the rest": 14}, "shares_of_the_highest_filled_state_percent": {"O 2p": 76, "Tl 6s": 23, "the rest": 1}, "shares_of_the_lowest_empty_state_percent": {"Tl 6p": 71, "O 2p": 10, "Al 3p": 3, "Ge 4p": 1, "Ge 4s": 1, "the rest": 14}}, "ground_state": {"method": "r²SCAN", "program": "our DFT code", "energy_above_hull_meV_per_atom": 5, "magnetic_order": "none"}, "run_times": {"this_property": ["Our DFT code, r²SCAN single point with density of states (14 atoms, 108 k-points, 864-point k-mesh for the density of states): 29 s on 16 vCPUs (Intel Xeon)."]}}